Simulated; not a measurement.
{"material": "amorphous Sc₂O₃", "defect": "interstitial C", "method": "These results are calculated by density functional theory, in the hybrid HSE06 unless a key names another functional. The film is modelled by 6 periodic cells, with no surface, which were chosen from 11 for a low energy and a wide gap. First the learned potential PET-MAD-S 1.6 quenched them from the melt at about 300 K/ps, with springs to keep hot anions from pairing. r²SCAN then aged each by keeping whichever of over 100 local disturbances lowered it, and r²SCAN+rVV10 relaxed it to zero stress. Plain r²SCAN then relaxed its atoms once more. Each site is a random hollow of a cell. The film only relaxes about the defect, and isn't melted or annealed with it, so an impurity that was there during growth may be bonded otherwise. The search can move the defect by a bond or more, and to another place at each charge. Our plane-wave PAW DFT code relaxed each charge at fixed volume and spin, first in r²SCAN (500 eV) from distorted starts and from the neighbouring charges' structures, and then in HSE06 (450 eV) from the best of those, at Γ. Spin–orbit coupling and zero-point motion are left out. Charged cells have Kumagai and Oba's correction, and vertical levels that of Gake et al., both in our own code, with the film's dielectric constants from perturbation theory in r²SCAN, at Γ in one to three of its cells.", "known_error": "In our tests, mostly on vacancies, H and main-group guests in oxides and nitrides, a site's thermodynamic level in HSE06 moved by 0.05 eV in VASP at the same structures (root mean square), by 0.2 in a cell four times as large, and by 0.2 with 60% more starts, which moved a mean of six sites by 0.1. Most hardly moved, and a few by 1 eV or more. Those starts moved HSE06's vertical levels by 0.4 eV, and formation energies in both HSE06 and r²SCAN by 0.2, apart from two sites in Si₃N₄. Where we compared them, HSE06's gaps of such cells lay from about 1.5 eV under measured ones (SiO₂ and AlN) to about 1 over (Nb₂O₅), so whether a level near an edge is in a real film's gap isn't settled.", "check_against_measurements": "In HSE06, eleven vertical levels in amorphous oxides were 0.9 eV from measured absorption, photoemission and detrapping energies (root mean square), which misses our bar of 0.6, though an absorption also has the attraction that these leave out. The error in a change was 1.2 eV, against 2.1 for predicting none. HSE06's thermodynamic levels in two silicate glasses failed against redox potentials in melts: under 80% of pairs were in order, and changes were worse than predicting none. A melt compensates each charge and these cells don't, and the errors follow the defect's charge, by about 1 eV for each unit.", "definitions": "A level is the Fermi level at which two relaxed charges are equal in energy, whatever barrier lies between them. A vertical level keeps the atoms of its first charge, and has no attraction between electron and hole. Each method's edges are its own highest filled and lowest empty levels of the same cell with nothing added. They can be tail states, and they and the film's own traps can lie on the miscoordinated atoms that a fast quench leaves. U is the level at which a charge gains an electron less that at which it loses one. It is given only at sites where every carrier is on or beside the defect, and the spin on the C changes in both steps with no bond between anions made or broken, so its mean needn't be the difference of the mean levels. A carrier counts as spread if under about half of it lies in a sphere of 15 atoms' volume. So small a cell can't hold a shallow, hydrogen-like state. A state with no unpaired electron is spin-restricted. Each method has its own state of each charge, which is the lowest that it found, except that one with a spread carrier has to be 0.7 eV lower to count, and one with a carrier trapped elsewhere 0.5 eV. Charges that weren't tried can be lower, as the film itself can trap further carriers. A bond is any contact within 0.45 Å of the covalent radii's sum that no third atom bridges at over 80°. Formation energies have the Fermi level at the method's own valence edge, and exchange atoms with graphite. They leave out what the glass itself gained, where undoing the defect shows a gain. If the C held all the change, its formal valence would be the charge.", "charges_tried": ["+4", "+3", "+2", "+1", "0", "−1", "−2", "−3", "−4"], "sites": 6, "levels": [{"charges": "+4/+3", "above_valence_edge_in_hse06_ev": {"mean": 3.71, "standard_deviation": 0.26, "sites": 6}, "below_conduction_edge_in_hse06_ev": {"mean": 1.78, "standard_deviation": 0.17, "sites": 6}, "above_valence_edge_by_site_in_hse06_ev": [3.61, 4.01, 3.43, 3.96, 3.41, 3.82], "above_valence_edge_in_r2scan_ev": {"mean": 2.83, "standard_deviation": 0.24, "sites": 6}}, {"charges": "+3/+2", "above_valence_edge_in_hse06_ev": {"mean": 2.23, "standard_deviation": 0.46, "sites": 6}, "below_conduction_edge_in_hse06_ev": {"mean": 3.25, "standard_deviation": 0.49, "sites": 6}, "above_valence_edge_by_site_in_hse06_ev": [2.74, 1.63, 1.84, 2.66, 2.47, 2.06], "above_valence_edge_in_r2scan_ev": {"mean": 1.38, "standard_deviation": 0.43, "sites": 6}}, {"charges": "+2/+1", "above_valence_edge_in_hse06_ev": {"mean": 3.72, "standard_deviation": 0.19, "sites": 6}, "below_conduction_edge_in_hse06_ev": {"mean": 1.76, "standard_deviation": 0.22, "sites": 6}, "above_valence_edge_by_site_in_hse06_ev": [3.95, 3.8, 3.87, 3.64, 3.61, 3.45], "above_valence_edge_in_r2scan_ev": {"mean": 2.83, "standard_deviation": 0.22, "sites": 6}}, {"charges": "+1/0", "above_valence_edge_in_hse06_ev": {"mean": 3.52, "standard_deviation": 0.21, "sites": 6}, "below_conduction_edge_in_hse06_ev": {"mean": 1.97, "standard_deviation": 0.12, "sites": 6}, "above_valence_edge_by_site_in_hse06_ev": [3.54, 3.82, 3.43, 3.53, 3.18, 3.62], "above_valence_edge_in_r2scan_ev": {"mean": 2.61, "standard_deviation": 0.22, "sites": 6}, "notes_on_hse06": ["At 4 of the 6 sites neither charge is the lowest anywhere in the gap."]}, {"charges": "0/−1", "above_valence_edge_in_hse06_ev": {"mean": 3.46, "standard_deviation": 0.38, "sites": 6}, "below_conduction_edge_in_hse06_ev": {"mean": 2.02, "standard_deviation": 0.29, "sites": 6}, "above_valence_edge_by_site_in_hse06_ev": [3.94, 3.77, 2.86, 3.53, 3.43, 3.25], "above_valence_edge_in_r2scan_ev": {"mean": 2.66, "standard_deviation": 0.39, "sites": 6}, "notes_on_hse06": ["At 2 of the 6 sites neither charge is the lowest anywhere in the gap."]}, {"charges": "−1/−2", "above_valence_edge_in_hse06_ev": {"mean": 3.74, "standard_deviation": 0.42, "sites": 6}, "below_conduction_edge_in_hse06_ev": {"mean": 1.74, "standard_deviation": 0.38, "sites": 6}, "above_valence_edge_by_site_in_hse06_ev": [4.23, 3.85, 3.23, 3.23, 3.89, 4.03], "above_valence_edge_in_r2scan_ev": {"mean": 2.95, "standard_deviation": 0.42, "sites": 6}}, {"charges": "−2/−3", "above_valence_edge_in_hse06_ev": {"mean": 4.5, "standard_deviation": 0.24, "sites": 6}, "below_conduction_edge_in_hse06_ev": {"mean": 0.98, "standard_deviation": 0.31, "sites": 6}, "above_valence_edge_by_site_in_hse06_ev": [4.87, 4.23, 4.7, 4.42, 4.44, 4.34], "above_valence_edge_in_r2scan_ev": {"mean": 3.6, "standard_deviation": 0.3, "sites": 6}}, {"charges": "−3/−4", "above_valence_edge_in_hse06_ev": {"mean": 3.7, "standard_deviation": 0.32, "sites": 6}, "below_conduction_edge_in_hse06_ev": {"mean": 1.79, "standard_deviation": 0.28, "sites": 6}, "above_valence_edge_by_site_in_hse06_ev": [4.02, 3.67, 3.14, 3.6, 3.85, 3.92], "above_valence_edge_in_r2scan_ev": {"mean": 2.94, "standard_deviation": 0.32, "sites": 6}}, {"charges": "+4/+2", "above_valence_edge_in_hse06_ev": {"mean": 2.97, "standard_deviation": 0.24, "sites": 6}, "below_conduction_edge_in_hse06_ev": {"mean": 2.52, "standard_deviation": 0.23, "sites": 6}, "above_valence_edge_by_site_in_hse06_ev": [3.17, 2.82, 2.63, 3.31, 2.94, 2.94], "above_valence_edge_in_r2scan_ev": {"mean": 2.1, "standard_deviation": 0.24, "sites": 6}}, {"charges": "+2/0", "above_valence_edge_in_hse06_ev": {"mean": 3.62, "standard_deviation": 0.15, "sites": 6}, "below_conduction_edge_in_hse06_ev": {"mean": 1.87, "standard_deviation": 0.11, "sites": 6}, "above_valence_edge_by_site_in_hse06_ev": [3.74, 3.81, 3.65, 3.58, 3.39, 3.53], "above_valence_edge_in_r2scan_ev": {"mean": 2.72, "standard_deviation": 0.15, "sites": 6}}, {"charges": "+1/−1", "above_valence_edge_in_hse06_ev": {"mean": 3.49, "standard_deviation": 0.25, "sites": 6}, "below_conduction_edge_in_hse06_ev": {"mean": 1.99, "standard_deviation": 0.12, "sites": 6}, "above_valence_edge_by_site_in_hse06_ev": [3.74, 3.79, 3.15, 3.53, 3.3, 3.43], "above_valence_edge_in_r2scan_ev": {"mean": 2.63, "standard_deviation": 0.27, "sites": 6}, "notes_on_hse06": ["At 2 of the 6 sites neither charge is the lowest anywhere in the gap."]}, {"charges": "0/−2", "above_valence_edge_in_hse06_ev": {"mean": 3.6, "standard_deviation": 0.36, "sites": 6}, "below_conduction_edge_in_hse06_ev": {"mean": 1.88, "standard_deviation": 0.28, "sites": 6}, "above_valence_edge_by_site_in_hse06_ev": [4.08, 3.81, 3.04, 3.38, 3.66, 3.64], "above_valence_edge_in_r2scan_ev": {"mean": 2.8, "standard_deviation": 0.37, "sites": 6}}, {"charges": "−2/−4", "above_valence_edge_in_hse06_ev": {"mean": 4.1, "standard_deviation": 0.19, "sites": 6}, "below_conduction_edge_in_hse06_ev": {"mean": 1.38, "standard_deviation": 0.21, "sites": 6}, "above_valence_edge_by_site_in_hse06_ev": [4.44, 3.95, 3.92, 4.01, 4.15, 4.13], "above_valence_edge_in_r2scan_ev": {"mean": 3.27, "standard_deviation": 0.22, "sites": 6}}, {"charges": "+2/−1", "above_valence_edge_in_hse06_ev": {"mean": 3.57, "standard_deviation": 0.19, "sites": 6}, "below_conduction_edge_in_hse06_ev": {"mean": 1.92, "standard_deviation": 0.09, "sites": 6}, "above_valence_edge_by_site_in_hse06_ev": [3.81, 3.8, 3.39, 3.57, 3.4, 3.44], "above_valence_edge_in_r2scan_ev": {"mean": 2.7, "standard_deviation": 0.21, "sites": 6}}, {"charges": "+2/−2", "above_valence_edge_in_hse06_ev": {"mean": 3.61, "standard_deviation": 0.21, "sites": 6}, "below_conduction_edge_in_hse06_ev": {"mean": 1.87, "standard_deviation": 0.13, "sites": 6}, "above_valence_edge_by_site_in_hse06_ev": [3.91, 3.81, 3.35, 3.48, 3.53, 3.59], "above_valence_edge_in_r2scan_ev": {"mean": 2.76, "standard_deviation": 0.23, "sites": 6}}], "vertical_levels": [{"from_charge": "+3", "to_charge": "+4", "above_valence_edge_in_hse06_ev": {"mean": 0.99, "standard_deviation": 0.34, "sites": 6}, "below_conduction_edge_in_hse06_ev": {"mean": 4.49, "standard_deviation": 0.28, "sites": 6}, "above_valence_edge_by_site_in_hse06_ev": [1.26, 0.93, 0.45, 1.43, 0.86, 1.01]}, {"from_charge": "+3", "to_charge": "+2", "above_valence_edge_in_hse06_ev": {"mean": 4.67, "standard_deviation": 0.29, "sites": 6}, "below_conduction_edge_in_hse06_ev": {"mean": 0.82, "standard_deviation": 0.22, "sites": 6}, "above_valence_edge_by_site_in_hse06_ev": [4.97, 4.65, 4.19, 4.96, 4.58, 4.66]}, {"from_charge": "+2", "to_charge": "+3", "above_valence_edge_in_hse06_ev": {"mean": -0.24, "standard_deviation": 0.16, "sites": 6}, "below_conduction_edge_in_hse06_ev": {"mean": 5.72, "standard_deviation": 0.11, "sites": 6}, "above_valence_edge_by_site_in_hse06_ev": [-0.16, -0.21, -0.42, -0.14, -0.46, -0.06], "notes_on_hse06": ["At all 6 sites it lies within the valence band."]}, {"from_charge": "+2", "to_charge": "+1", "above_valence_edge_in_hse06_ev": {"mean": 5.11, "standard_deviation": 0.12, "sites": 6}, "below_conduction_edge_in_hse06_ev": {"mean": 0.37, "standard_deviation": 0.09, "sites": 6}, "above_valence_edge_by_site_in_hse06_ev": [5.25, 5.17, 4.94, 5.23, 5.04, 5.04]}, {"from_charge": "+1", "to_charge": "+2", "above_valence_edge_in_hse06_ev": {"mean": 1.94, "standard_deviation": 0.59, "sites": 6}, "below_conduction_edge_in_hse06_ev": {"mean": 3.54, "standard_deviation": 0.62, "sites": 6}, "above_valence_edge_by_site_in_hse06_ev": [2.42, 2.03, 2.63, 1.86, 1.77, 0.95]}, {"from_charge": "+1", "to_charge": "0", "above_valence_edge_in_hse06_ev": {"mean": 5.02, "standard_deviation": 0.29, "sites": 6}, "below_conduction_edge_in_hse06_ev": {"mean": 0.47, "standard_deviation": 0.3, "sites": 6}, "above_valence_edge_by_site_in_hse06_ev": [5.44, 5.08, 5.26, 4.78, 4.75, 4.78]}, {"from_charge": "0", "to_charge": "+1", "above_valence_edge_in_hse06_ev": {"mean": 1.87, "standard_deviation": 0.34, "sites": 6}, "below_conduction_edge_in_hse06_ev": {"mean": 3.61, "standard_deviation": 0.23, "sites": 6}, "above_valence_edge_by_site_in_hse06_ev": [1.91, 2.25, 1.7, 2.14, 1.29, 1.95]}, {"from_charge": "0", "to_charge": "−1", "above_valence_edge_in_hse06_ev": {"mean": 4.97, "standard_deviation": 0.4, "sites": 5}, "below_conduction_edge_in_hse06_ev": {"mean": 0.48, "standard_deviation": 0.34, "sites": 5}, "above_valence_edge_by_site_in_hse06_ev": [5.06, null, 4.84, 5.61, 4.56, 4.79], "notes_on_hse06": ["At 1 of the 6 sites there is no value, as a carrier lay away from the defect, the orbital nearest the gap wasn't the defect's, the changed state wasn't found on it, or a calculation failed. The mean leaves such sites out.", "At 1 of the 6 sites it lies within the conduction band."]}, {"from_charge": "−1", "to_charge": "0", "above_valence_edge_in_hse06_ev": {"mean": 2.09, "standard_deviation": 0.46, "sites": 6}, "below_conduction_edge_in_hse06_ev": {"mean": 3.39, "standard_deviation": 0.38, "sites": 6}, "above_valence_edge_by_site_in_hse06_ev": [2.67, 2.5, 1.49, 1.72, 2.23, 1.94]}, {"from_charge": "−1", "to_charge": "−2", "above_valence_edge_in_hse06_ev": {"mean": 4.92, "standard_deviation": 0.49, "sites": 6}, "below_conduction_edge_in_hse06_ev": {"mean": 0.56, "standard_deviation": 0.41, "sites": 6}, "above_valence_edge_by_site_in_hse06_ev": [5.64, 5.13, 4.26, 4.51, 4.93, 5.05], "notes_on_hse06": ["At 1 of the 6 sites it lies within the conduction band."]}, {"from_charge": "−2", "to_charge": "−1", "above_valence_edge_in_hse06_ev": {"mean": 2.34, "standard_deviation": 0.36, "sites": 6}, "below_conduction_edge_in_hse06_ev": {"mean": 3.14, "standard_deviation": 0.37, "sites": 6}, "above_valence_edge_by_site_in_hse06_ev": [2.8, 2.45, 2.15, 1.97, 2.7, 2.0]}, {"from_charge": "−3", "to_charge": "−2", "above_valence_edge_in_hse06_ev": {"mean": 2.23, "standard_deviation": 0.34, "sites": 6}, "below_conduction_edge_in_hse06_ev": {"mean": 3.26, "standard_deviation": 0.37, "sites": 6}, "above_valence_edge_by_site_in_hse06_ev": [2.57, 2.16, 1.94, 1.76, 2.63, 2.3]}, {"from_charge": "−3", "to_charge": "−4", "above_valence_edge_in_hse06_ev": {"mean": 4.95, "standard_deviation": 0.31, "sites": 6}, "below_conduction_edge_in_hse06_ev": {"mean": 0.54, "standard_deviation": 0.42, "sites": 6}, "above_valence_edge_by_site_in_hse06_ev": [4.99, 4.6, 4.97, 4.69, 5.49, 4.93], "notes_on_hse06": ["At 1 of the 6 sites it lies within the conduction band."]}, {"from_charge": "−4", "to_charge": "−3", "above_valence_edge_in_hse06_ev": {"mean": 2.73, "standard_deviation": 0.28, "sites": 6}, "below_conduction_edge_in_hse06_ev": {"mean": 2.76, "standard_deviation": 0.22, "sites": 6}, "above_valence_edge_by_site_in_hse06_ev": [3.13, 2.71, 2.36, 2.62, 2.56, 2.97]}], "u_by_charge_in_hse06_ev": {"+3": {"mean": -1.48, "standard_deviation": 0.56, "sites": 6}, "+2": {"mean": 1.49, "standard_deviation": 0.5, "sites": 6}, "+1": {"mean": -0.2, "standard_deviation": 0.26, "sites": 6}, "0": {"mean": -0.06, "standard_deviation": 0.37, "sites": 6}, "−1": {"mean": 0.28, "standard_deviation": 0.37, "sites": 6}, "−2": {"mean": 0.76, "standard_deviation": 0.47, "sites": 6}, "−3": {"mean": -0.8, "standard_deviation": 0.41, "sites": 6}}, "states_in_hse06": [{"charge": "+4", "sites_where_it_is_the_lowest_of_the_charges_tried_somewhere_in_the_gap": 6, "sites_by_unpaired_electrons": {"0": 6}, "bonds_of_the_added_C": {"O": {"mean_number": 3.0, "mean_length_angstrom": 1.28}}, "formation_energy_in_r2scan_ev": {"mean": -5.2, "standard_deviation": 0.6, "sites": 6}}, {"charge": "+3", "sites_by_where_its_carriers_lie": {"on or beside the defect": 6}, "sites_where_it_is_the_lowest_of_the_charges_tried_somewhere_in_the_gap": 0, "sites_by_unpaired_electrons": {"1": 6}, "sites_by_element_with_most_spin": {"C": 6}, "spin_on_the_added_C_where_the_state_has_unpaired_electrons": {"mean": 0.53, "standard_deviation": 0.04, "sites": 6}, "bonds_of_the_added_C": {"O": {"mean_number": 3.0, "mean_length_angstrom": 1.36}, "Sc": {"mean_number": 0.3, "mean_length_angstrom": 2.3}}, "formation_energy_in_r2scan_ev": {"mean": -2.38, "standard_deviation": 0.46, "sites": 6}}, {"charge": "+2", "sites_by_where_its_carriers_lie": {"on or beside the defect": 6}, "sites_where_it_is_the_lowest_of_the_charges_tried_somewhere_in_the_gap": 6, "sites_by_unpaired_electrons": {"0": 6}, "bonds_of_the_added_C": {"O": {"mean_number": 2.0, "mean_length_angstrom": 1.3}, "Sc": {"mean_number": 1.0, "mean_length_angstrom": 2.41}}, "formation_energy_in_r2scan_ev": {"mean": -1.0, "standard_deviation": 0.34, "sites": 6}}, {"charge": "+1", "sites_by_where_its_carriers_lie": {"on or beside the defect": 6}, "sites_where_it_is_the_lowest_of_the_charges_tried_somewhere_in_the_gap": 0, "sites_by_unpaired_electrons": {"1": 6}, "sites_by_element_with_most_spin": {"C": 6}, "spin_on_the_added_C_where_the_state_has_unpaired_electrons": {"mean": 0.54, "standard_deviation": 0.04, "sites": 6}, "bonds_of_the_added_C": {"O": {"mean_number": 1.8, "mean_length_angstrom": 1.36}, "Sc": {"mean_number": 1.5, "mean_length_angstrom": 2.38}}, "formation_energy_in_r2scan_ev": {"mean": 1.83, "standard_deviation": 0.34, "sites": 6}}, {"charge": "0", "sites_by_where_its_carriers_lie": {"on or beside the defect": 6}, "sites_where_it_is_the_lowest_of_the_charges_tried_somewhere_in_the_gap": 2, "sites_by_unpaired_electrons": {"0": 3, "2": 3}, "sites_by_element_with_most_spin": {"C": 3}, "spin_on_the_added_C_where_the_state_has_unpaired_electrons": {"mean": 1.24, "standard_deviation": 0.04, "sites": 3}, "bonds_of_the_added_C": {"Sc": {"mean_number": 2.0, "mean_length_angstrom": 2.35}, "O": {"mean_number": 1.2, "mean_length_angstrom": 1.35}}, "formation_energy_in_r2scan_ev": {"mean": 4.44, "standard_deviation": 0.26, "sites": 6}}, {"charge": "−1", "sites_by_where_its_carriers_lie": {"on or beside the defect": 6}, "sites_where_it_is_the_lowest_of_the_charges_tried_somewhere_in_the_gap": 4, "sites_by_unpaired_electrons": {"1": 6}, "sites_by_element_with_most_spin": {"C": 6}, "spin_on_the_added_C_where_the_state_has_unpaired_electrons": {"mean": 0.61, "standard_deviation": 0.04, "sites": 6}, "bonds_of_the_added_C": {"Sc": {"mean_number": 3.3, "mean_length_angstrom": 2.38}, "O": {"mean_number": 1.0, "mean_length_angstrom": 1.38}}, "formation_energy_in_r2scan_ev": {"mean": 7.09, "standard_deviation": 0.49, "sites": 6}}, {"charge": "−2", "sites_by_where_its_carriers_lie": {"on or beside the defect": 6}, "sites_where_it_is_the_lowest_of_the_charges_tried_somewhere_in_the_gap": 6, "sites_by_unpaired_electrons": {"0": 6}, "bonds_of_the_added_C": {"Sc": {"mean_number": 4.2, "mean_length_angstrom": 2.28}, "O": {"mean_number": 1.0, "mean_length_angstrom": 1.47}}, "formation_energy_in_r2scan_ev": {"mean": 10.04, "standard_deviation": 0.87, "sites": 6}}, {"charge": "−3", "sites_by_where_its_carriers_lie": {"on or beside the defect": 6}, "sites_where_it_is_the_lowest_of_the_charges_tried_somewhere_in_the_gap": 0, "sites_by_unpaired_electrons": {"1": 6}, "sites_by_element_with_most_spin": {"C": 6}, "spin_on_the_added_C_where_the_state_has_unpaired_electrons": {"mean": 0.7, "standard_deviation": 0.02, "sites": 6}, "bonds_of_the_added_C": {"Sc": {"mean_number": 4.5, "mean_length_angstrom": 2.28}}, "formation_energy_in_r2scan_ev": {"mean": 13.64, "standard_deviation": 1.01, "sites": 6}}, {"charge": "−4", "sites_by_where_its_carriers_lie": {"on or beside the defect": 6}, "sites_where_it_is_the_lowest_of_the_charges_tried_somewhere_in_the_gap": 6, "sites_by_unpaired_electrons": {"0": 6}, "bonds_of_the_added_C": {"Sc": {"mean_number": 4.8, "mean_length_angstrom": 2.24}}, "formation_energy_in_r2scan_ev": {"mean": 16.58, "standard_deviation": 1.25, "sites": 6}}], "film": {"cells": 6, "atoms_in_a_cell": {"O": 63, "Sc": 42}, "atoms_of_all_its_cells_by_number_of_bonds_in_r2scan": {"O": {"3": 54, "4": 289, "5": 35}, "Sc": {"5": 50, "6": 171, "7": 31}}, "density_in_r2scan_rvv10_g_per_cm3": 3.82, "static_dielectric_constant_in_r2scan": 20.23, "electronic_dielectric_constant_in_r2scan": 4.37, "gap_in_hse06_ev": 5.48, "gap_in_r2scan_ev": 4.2, "cells_found_to_trap_one_hole_stably_with_nothing_added_in_hse06": "6 of 6", "level_of_that_hole_above_valence_edge_in_hse06_ev": {"mean": 0.9, "standard_deviation": 0.07, "sites": 6}, "cells_found_to_trap_one_electron_stably_with_nothing_added_in_hse06": "6 of 6", "level_of_that_electron_above_valence_edge_in_hse06_ev": {"mean": 4.99, "standard_deviation": 0.14, "sites": 6}}, "run_times": ["a batch of r²SCAN relaxations in our DFT code, 372 runs (105 to 106 atoms): 13 to 983 s each on 16 vCPUs (AMD EPYC, Intel Xeon).", "a batch of HSE06 relaxations in our DFT code, 84 runs (105 to 106 atoms): 33 to 473 s each on 16 vCPUs (AMD EPYC, Intel Xeon).", "a batch of HSE06 single points in our DFT code, 6 runs (106 atoms): 731 to 1,058 s each on 16 vCPUs (AMD EPYC)."]}